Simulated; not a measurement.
{"material": "amorphous Al₇₅Si₂₅ oxynitride with 17% N", "family": "silicate glasses and oxynitrides", "design": {"base": "Al", "second": "Si", "second_percent": 25, "third": null, "third_percent": 0, "fourth": null, "fourth_percent": 0, "nitrogen": 17}, "nominal_atomic_percent": {"Al": 30.03, "N": 10.19, "O": 49.77, "Si": 10.01}, "method": "One cell of this glass, which learned potentials quenched from the melt and DFT then relaxed. One cell's values scatter about the glass's. Springs kept the hot anions from pairing. So fast a quench leaves more disorder than a real glass has, and the composition may really crystallise or unmix. VASP then calculated the cells in r²SCAN+rVV10 at one k-point, without spin. A cell counts as relaxed if no force is over 0.15 eV/Å. A learned potential proposes how the ions follow a strain or a field, and directions in which it slides are pinned. That can leave one cell's modulus a fifth too high. The moduli are Voigt's averages, an upper bound. Neighbours are counted within 1.32 times the cation's usual distance to its three nearest anions, and their means are over the cations. The mean bond length averages each kind of bond's median. The formation energy is from the elements' crystals and molecules, whose runs had their own cutoff and k-meshes, with no correction. The electrons' responses are plain r²SCAN's. The spectrum is of independent electrons on a finer mesh, with the empty bands raised by HSE06's shift. Tauc's line is fitted where α is 30,000 to 200,000 per cm, and no gap is given where it ends well below the cells' lowest transitions. The index is at 633 nm, from ε∞ in a finite field, with that spectrum's dispersion.", "check_against_measurements": {"summary": "Against measurements on dense films and bulk glasses of oxides and oxynitrides, this method's mean error, and its root-mean-square error in a change, were: density 1% low and 5% (45 cases); Young's modulus 18% low and 21% (29 cases); index 1% high and 3% (34 cases); dielectric constant κ 3% low and 37% (76 cases); Tauc gap 13% low and 23% (31 cases, and 1 with no value). Over amorphous materials of all sorts, they were 1% high and 2% for 50 bond lengths, and 1% high and 13% for 53 coordination numbers. No formation energy or thermal conductivity was compared.", "properties": {"density": {"bar": "met", "least_change_taken_as_resolved": "12%"}, "Young's modulus": {"bar": "missed, with an error in a change of 21% (23% among films), against a bar of 11% and 64% for predicting no change", "least_change_taken_as_resolved": "26%"}, "refractive index": {"bar": "missed, with an error in a change of 4.1% among films, against a bar of 3.5% and 19% for predicting no change", "least_change_taken_as_resolved": "7%"}, "dielectric constant κ": {"bar": "missed, with an error in a change of 37% (45% among films), against a bar of 15% and 90% for predicting no change", "least_change_taken_as_resolved": "57%"}, "Tauc gap": {"bar": "missed, with an error in a change of 23%, against a bar of 9% and 39% for predicting no change", "least_change_taken_as_resolved": "26%"}, "mean bond length": {"bar": "missed, with an error in a change of 2.7% among films, against a bar of 2% and 22% for predicting no change", "least_change_taken_as_resolved": "4%"}, "mean coordination number": {"bar": "missed, with an error in a change of 13% (15% among films), against a bar of 10% and 69% for predicting no change", "least_change_taken_as_resolved": "17%"}}}, "atoms_in_the_cell": {"Al": 30, "N": 10, "O": 50, "Si": 10}, "density_g_per_cm3": 3.067, "youngs_modulus_gpa": 158.633, "mean_coordination": 4.375, "mean_bond_length_angstrom": 1.789, "formation_energy_ev_per_atom": -2.782, "bulk_modulus_gpa": 117.613, "shear_modulus_gpa": 62.199, "failures": [], "structure_from_the_learned_potential": {"cubic_cell_side_angstrom": 10.328, "positions_angstrom": {"Al": [[8.579, 4.506, 0.751], [2.892, 6.881, 9.442], [7.856, 4.787, 3.726], [9.708, 9.737, 2.365], [3.636, 10.099, 4.438], [4.942, 3.812, 5.07], [8.774, 4.411, 8.446], [5.404, 5.5, 7.81], [8.681, 1.522, 9.705], [6.268, 0.412, 8.494], [6.452, 8.509, 6.804], [8.895, 1.844, 3.912], [5.679, 9.065, 3.241], [1.356, 1.609, 0.498], [7.699, 7.094, 1.844], [5.308, 8.173, 9.735], [7.937, 8.816, 10.102], [0.597, 6.944, 2.091], [3.85, 4.053, 0.004], [0.178, 9.861, 8.605], [1.199, 4.635, 0.173], [6.144, 1.161, 5.578], [8.606, 7.726, 4.269], [4.145, 2.674, 7.647], [9.074, 1.423, 6.754], [2.76, 9.183, 1.825], [5.92, 3.993, 1.997], [0.493, 9.303, 5.479], [10.066, 6.759, 9.165], [1.833, 0.711, 6.973]], "N": [[7.412, 5.204, 1.989], [10.222, 3.928, 1.25], [2.197, 2.411, 7.44], [5.468, 2.012, 8.874], [8.101, 3.192, 9.828], [4.951, 2.367, 6.068], [0.056, 0.118, 6.888], [1.529, 5.506, 2.881], [8.35, 0.728, 2.628], [3.366, 8.298, 0.206]], "O": [[8.834, 8.562, 1.297], [9.519, 8.503, 9.107], [4.11, 4.392, 1.958], [0.512, 7.565, 5.867], [5.647, 4.202, 0.115], [8.711, 5.734, 9.785], [7.061, 7.943, 3.34], [4.661, 9.848, 9.046], [4.571, 6.893, 8.695], [9.721, 9.121, 4.092], [4.085, 6.349, 3.724], [1.108, 8.655, 2.17], [0.637, 6.517, 0.359], [4.153, 4.297, 8.401], [6.293, 3.928, 3.904], [0.478, 4.347, 8.861], [8.124, 5.931, 5.063], [3.878, 8.836, 3.164], [2.306, 3.042, 0.179], [2.686, 0.681, 3.304], [6.646, 7.667, 0.47], [2.334, 9.928, 5.65], [7.569, 0.341, 0.114], [9.329, 3.688, 3.75], [8.133, 8.17, 6.033], [2.786, 5.426, 10.31], [5.244, 8.024, 5.508], [8.087, 1.0, 8.134], [9.726, 3.083, 7.142], [5.38, 0.14, 4.343], [6.713, 6.738, 7.333], [5.869, 9.964, 1.767], [6.152, 10.229, 6.777], [1.296, 4.937, 6.489], [6.865, 4.366, 8.046], [9.332, 6.725, 2.914], [0.563, 0.906, 1.964], [2.035, 9.914, 8.502], [6.787, 8.894, 8.683], [6.335, 2.286, 1.709], [2.976, 6.943, 6.114], [3.373, 4.035, 4.414], [7.929, 1.616, 5.388], [1.514, 2.997, 3.144], [5.042, 5.392, 6.017], [0.196, 1.269, 4.491], [9.264, 5.975, 7.48], [1.465, 6.948, 8.261], [2.667, 0.354, 0.586], [0.043, 0.96, 9.734]], "Si": [[0.997, 3.622, 7.436], [0.428, 4.148, 2.813], [6.966, 0.816, 1.689], [3.182, 5.041, 3.196], [1.305, 1.45, 3.338], [1.508, 6.546, 6.619], [8.114, 6.591, 6.549], [4.336, 6.701, 5.286], [6.436, 3.297, 9.297], [3.191, 9.761, 9.671]]}}, "structure_relaxed_by_dft": {"cubic_cell_side_angstrom": 10.321, "positions_angstrom": {"Al": [[8.526, 4.521, 0.744], [2.889, 6.84, 9.383], [7.793, 4.788, 3.724], [9.745, 9.769, 2.36], [3.65, 10.186, 4.454], [4.894, 3.791, 5.049], [8.774, 4.389, 8.432], [5.404, 5.476, 7.771], [8.685, 1.504, 9.731], [6.311, 0.385, 8.52], [6.461, 8.498, 6.795], [8.886, 1.885, 3.903], [5.66, 9.045, 3.279], [1.402, 1.549, 0.559], [7.68, 7.096, 1.852], [5.324, 8.12, 9.7], [7.935, 8.795, 10.097], [0.56, 6.955, 2.041], [3.826, 4.029, 10.319], [0.173, 9.846, 8.617], [1.176, 4.621, 0.162], [6.15, 1.155, 5.592], [8.618, 7.735, 4.258], [4.138, 2.647, 7.633], [9.088, 1.397, 6.729], [2.77, 9.053, 1.769], [5.878, 3.981, 1.991], [0.512, 9.26, 5.481], [10.047, 6.742, 9.13], [1.845, 0.681, 6.963]], "N": [[7.357, 5.213, 1.985], [10.172, 3.989, 1.258], [2.196, 2.384, 7.435], [5.471, 1.984, 8.843], [8.086, 3.179, 9.821], [4.912, 2.337, 6.039], [0.075, 0.087, 6.891], [1.506, 5.573, 2.873], [8.405, 0.804, 2.546], [3.378, 8.234, 0.176]], "O": [[8.824, 8.595, 1.308], [9.507, 8.482, 9.098], [4.074, 4.394, 1.953], [0.499, 7.514, 5.81], [5.619, 4.17, 0.111], [8.691, 5.726, 9.758], [7.054, 7.94, 3.353], [4.695, 9.816, 9.065], [4.568, 6.859, 8.649], [9.731, 9.142, 4.084], [4.086, 6.382, 3.682], [1.101, 8.649, 2.129], [0.636, 6.521, 0.32], [4.153, 4.271, 8.375], [6.244, 3.917, 3.893], [0.467, 4.323, 8.845], [8.113, 5.932, 5.042], [3.825, 8.926, 3.166], [2.289, 3.009, 0.201], [2.814, 1.024, 3.532], [6.643, 7.651, 0.474], [2.333, 9.88, 5.641], [7.506, 0.332, 0.082], [9.277, 3.729, 3.755], [8.148, 8.163, 6.024], [2.764, 5.396, 10.265], [5.26, 8.009, 5.486], [8.137, 0.969, 8.143], [9.714, 3.06, 7.133], [5.416, 0.121, 4.367], [6.713, 6.72, 7.312], [5.891, 9.933, 1.804], [6.174, 10.221, 6.795], [1.291, 4.902, 6.466], [6.857, 4.35, 8.034], [9.309, 6.736, 2.892], [0.682, 0.897, 2.068], [2.046, 9.898, 8.521], [6.798, 8.847, 8.666], [6.28, 2.27, 1.72], [2.977, 6.916, 6.089], [3.326, 4.103, 4.432], [7.921, 1.603, 5.38], [1.453, 3.101, 3.16], [5.047, 5.375, 5.982], [0.178, 1.352, 4.544], [9.269, 5.957, 7.459], [1.457, 6.923, 8.218], [2.708, 0.293, 0.631], [0.052, 0.914, 9.807]], "Si": [[0.997, 3.591, 7.422], [0.374, 4.231, 2.815], [6.956, 0.817, 1.688], [3.144, 5.073, 3.182], [1.345, 1.56, 3.442], [1.504, 6.51, 6.581], [8.116, 6.575, 6.53], [4.341, 6.692, 5.26], [6.425, 3.276, 9.283], [3.22, 9.723, 9.672]]}}, "run_times": ["melt and quench on the learned potential PET-MAD-S 1.6 (with VASP's single points, to correct its pressure), 6 runs (100 to 102 atoms): 5,448 to 8,286 s each on 4 vCPUs (AMD EPYC).", "r²SCAN+rVV10 relaxation in VASP, 6 runs (100 to 102 atoms): 187 to 441 s each on 16 vCPUs (AMD EPYC, Intel Xeon).", "r²SCAN response to a field in VASP, 4 runs (100 to 102 atoms): 436 to 1,079 s each on 16 vCPUs (AMD EPYC, Intel Xeon).", "r²SCAN+rVV10 force constants in VASP, 4 runs (100 to 102 atoms): 315 to 1,217 s each on 16 vCPUs (AMD EPYC, Intel Xeon).", "r²SCAN+rVV10 elastic constants in VASP, 5 runs (100 to 102 atoms): 528 to 846 s each on 16 vCPUs (AMD EPYC).", "HSE06 levels in VASP, 4 runs (100 to 102 atoms): 72 to 159 s each on 16 vCPUs (AMD EPYC, Intel Xeon).", "r²SCAN optical spectrum in VASP, 4 runs (100 to 102 atoms): 304 to 514 s each on 16 vCPUs (AMD EPYC).", "r²SCAN+rVV10 elastic constants in VASP, with no result: 695 s on 16 vCPUs (AMD EPYC)."]}